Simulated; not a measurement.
{"formula": "Ti3Zn2Sn", "space_group": "Cmmm", "property": "relaxed structure and formation energy", "method": {"name": "r²SCAN", "program": "dft", "known_error": "On alloys and other crystals with few anions or none in our tests, it missed measured formation enthalpies by 0.05 eV per atom and volumes by 1.5% on average. Its competing phases and elements may have used any of our builds. Put on one zero, their energies agreed within 0.13 meV per atom in nine of ten, but about one magnetic run in fifty ended in another state."}, "notes": ["A learned potential took the relaxation's first steps, and DFT finished it. No distortion of lower symmetry was looked for, except any that an order of spins or orbitals brings, so the crystal may be unstable against one.", "The values with spin–orbit coupling rest on a further run, with no atom moved and the spins started along c. All the others leave it out.", "The hull is built from a list of measured and predicted phases of these elements, in the same method. Most of those were relaxed by a learned potential and then loosely by DFT, which in a few left the potential's cell as it was.", "In our tests the cohesive energies of 22 transition metals missed by 0.4 eV per atom on average, and a compound carries its elements' errors in proportion.", "The states at the Fermi level are averaged over about 0.1 eV.", "A label such as Ti1 counts that element's sites, in the structure's order.", "The formation energy is relative to ω-Ti (lower in r²SCAN than its usual form), hcp Zn and grey Sn.", "Our list of phases has no other structure of this formula, so none was compared.", "r²SCAN puts grey tin, the reference for Sn, about 0.1 eV per atom too far below white tin, the metal (against the real difference in Mehl et al., arXiv:2010.07168). So a metal's formation energy can be about 0.1 eV too high for each Sn atom, as our fit to measured intermetallics also finds, with a wide scatter. That changes its energy above the hull only where elemental Sn is a competing phase.", "r²SCAN can give a metal moments that are too large, or that the real one lacks, and can choose the wrong order."], "values": {"formation_energy_eV_per_atom": -0.308, "energy_above_hull_meV_per_atom": 40, "cohesive_energy_eV_per_atom": 3.68, "band_gap_eV": 0.0, "states_at_fermi_level_per_eV_per_atom": 0.24, "unenhanced_sommerfeld_coefficient_mJ_per_K2_per_mol_of_atoms": 0.58, "density_g_per_cm3": 6.49, "volume_Å3_per_atom": 16.76, "magnetic_order": "antiferromagnetic", "kind_of_order_is_decided_in_this_method": true, "net_moment_μB_per_formula_unit": 0.0, "formation_energy_with_spin_orbit_eV_per_atom": -0.308, "band_gap_with_spin_orbit_eV": 0.0, "states_at_fermi_level_with_spin_orbit_per_eV_per_atom": 0.24, "dimensions_of_bonding": 3, "is_polar": false, "nearest_neighbours_Å": {"Zn–Zn": 2.71, "Ti–Ti": 2.75, "Ti–Sn": 2.89}, "neighbours": {"Ti1": "4 Ti at 2.89 Å, 4 Sn at 2.89 Å and 4 Zn at 2.95 Å [cuboctahedron]", "Ti2": "4 Ti (2 at 2.75 and 2 at 2.89 Å), 6 Zn (2 at 2.78 and 4 at 2.89 Å) and 2 Sn at 2.93 Å [cuboctahedron]", "Zn": "2 Zn at 2.71 Å, 8 Ti (2 at 2.78, 4 at 2.89 and 2 at 2.95 Å) and 2 Sn at 2.91 Å [cuboctahedron]", "Sn": "8 Ti (4 at 2.89 and 4 at 2.93 Å) and 4 Zn at 2.91 Å [cuboctahedron]"}, "lowest_mixture_of_other_formulas": [{"formula": "Ti5ZnSn3", "space_group": "P6_3/mcm", "share_of_atoms": 0.5, "formation_energy_eV_per_atom": -0.424, "structure_is_by_analogy": true}, {"formula": "TiZn", "space_group": "P4/mmm", "share_of_atoms": 0.333, "formation_energy_eV_per_atom": -0.263, "structure_is_by_analogy": true}, {"formula": "TiZn2", "space_group": "P6_3/mmc", "share_of_atoms": 0.167, "formation_energy_eV_per_atom": -0.29, "structure_is_from": "the Materials Project"}], "energy_above_that_mixture_meV_per_atom": 40}, "structure": {"cell": {"a": 4.018, "b": 12.047, "c": 4.154}, "sites": [["Ti", "2a", 0, 0, 0], ["Ti", "4i", 0, 0.3281, 0], ["Zn", "4j", 0, 0.1744, 0.5], ["Sn", "2c", 0.5, 0, 0.5]], "relaxed_in": "r²SCAN", "before_relaxation": {"source": "a calculated one from the Alexandria database", "space_group": "Cmmm", "cell": {"a": 4.047, "b": 12.167, "c": 4.078}, "sites": [["Ti", "2a", 0, 0, 0], ["Ti", "4i", 0, 0.3299, 0], ["Zn", "4j", 0, 0.1735, 0.5], ["Sn", "2c", 0.5, 0, 0.5]]}}, "notes_on_the_results": {"notes": ["Its electrons could fill whole bands, but these overlap the next by at least 1.25 eV."]}, "run_times": {"relaxation_and_ground_state": ["The learned potential PET-MAD, first guess at the structure, which DFT may not use (6 atoms): 7 s on 4 vCPUs (AMD EPYC).", "r²SCAN single point, 6 runs (6 atoms, spin-polarised): from 25 s (120 k-points) to 7.4 min (864 k-points) on 4 vCPUs (AMD EPYC), summing to 12 min.", "r²SCAN relaxation (6 atoms, 378 k-points, spin-polarised, 6 steps): 80 s on 16 vCPUs (AMD EPYC).", "r²SCAN relaxation, 4 runs (spin-polarised): from 13 s (6 atoms, 378 k-points, 5 steps) to 22 s (12 atoms, 200 k-points, 5 steps) on 16 vCPUs (AMD EPYC), summing to 69 s.", "r²SCAN single point, 8 runs (6 atoms): from 9 s (480 k-points, light settings) to 26 s (864 k-points, spin-polarised) on 4 vCPUs (AMD EPYC), summing to 2.3 min.", "r²SCAN single point, 11 runs (12 atoms, spin-polarised): from 8 s (240 k-points, light settings) to 17 s (432 k-points) on 16 vCPUs (AMD EPYC), summing to 2.0 min.", "r²SCAN single point with band energies (12 atoms, 432 k-points, bands at 193 k-points, spin-polarised): 34 s on 16 vCPUs (AMD EPYC).", "r²SCAN single point with density of states, 2 runs (12 atoms, 96 k-points, 768-point k-mesh for the density of states, spin-polarised): 17 to 21 s each on 16 vCPUs (AMD EPYC).", "r²SCAN+SOC single point with density of states (12 atoms, 96 k-points, 768-point k-mesh for the density of states): 64 s on 16 vCPUs (AMD EPYC).", "Together these used 2.7 vCPU-hours."]}}